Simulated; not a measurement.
{"formula": "C8H10O4", "space_group": "P-1", "property": "band gap", "method": {"name": "HSE06, without phonons or spin–orbit coupling, but for the values that name the coupling", "program": "dft", "known_error": "In our tests on crystals of molecules or rare-gas atoms, HSE06's gap was 2 to 4.6 eV narrower than our G₀W₀'s and 3.8 narrower than one measured band gap, though 0.3 above one edge of absorption."}, "notes": ["Coordinates of k are in the reciprocal axes of the conventional cell."], "structure": {"cell": {"a": 6.175, "b": 6.718, "c": 10.671, "alpha": 74.08, "beta": 72.75, "gamma": 64.38}, "sites": [["C", "2i", 0.0226, 0.2632, 0.1468], ["C", "2i", 0.0349, 0.0747, 0.2638], ["C", "2i", 0.1031, 0.852, 0.2203], ["C", "2i", 0.1269, 0.2582, 0.4055], ["C", "2i", 0.2143, 0.053, 0.3442], ["C", "2i", 0.3733, 0.7421, 0.1701], ["C", "2i", 0.4612, 0.1974, 0.8111], ["C", "2i", 0.4796, 0.9812, 0.2662], ["H", "2i", 0.0041, 0.8817, 0.1433], ["H", "2i", 0.0391, 0.7395, 0.3039], ["H", "2i", 0.1177, 0.5874, 1.0078], ["H", "2i", 0.1521, 0.875, 0.6758], ["H", "2i", 0.2071, 0.9184, 0.4297], ["H", "2i", 0.2209, 0.4274, 0.4798], ["H", "2i", 0.2684, 0.283, 0.8518], ["H", "2i", 0.398, 0.0825, 0.6637], ["H", "2i", 0.4331, 0.6055, 0.1163], ["H", "2i", 0.5149, 0.125, 0.1996], ["O", "2i", 0.0935, 0.6266, 0.564], ["O", "2i", 0.1136, 0.7189, 0.9326], ["O", "2i", 0.1262, 0.3921, 0.13], ["O", "2i", 0.2999, 0.2962, 0.4306]], "relaxed_in": "r²SCAN+rVV10", "starting_structure": "a measured one from the Crystallography Open Database"}, "values": {"band_gap_eV": 5.37, "gap_type": "indirect, but nearly direct", "valence_top_at": "zone-boundary point k = (0.5, 0.5, 0)", "conduction_bottom_at": "zone-boundary point k = (0.5, 0, 0.5)", "least_direct_gap_eV": 5.38, "least_direct_gap_at": "zone-boundary point k = (0.5, 0, 0.5)", "band_gap_with_spin_orbit_eV": 5.37}, "ground_state": {"method": "r²SCAN+rVV10", "program": "dft", "energy_above_hull_meV_per_atom": 158, "band_gap_eV": 4.38, "magnetic_order": "none"}, "notes_on_the_results": {"notes": ["Spin–orbit coupling doesn't change the gap in r²SCAN on this structure, and so is taken not to change HSE06's.", "The remaining notes are on the crystal's structure and ground state.", "Its volume ends 7% smaller than in the measured structure from which it began. The calculation leaves out thermal and zero-point expansion."]}, "run_times": {"this_property": ["HSE06 single point with band energies (44 atoms, 18 k-points, bands at 8 k-points): 46 s on 16 vCPUs (Intel Xeon).", "r²SCAN single point, 2 runs (44 atoms): 9 s (32 k-points) and 18 s (108 k-points) on 16 vCPUs (Intel Xeon).", "r²SCAN single point with band energies, 3 runs (44 atoms, 32 k-points): from 13 s (bands at 30 k-points) to 22 s (bands at 110 k-points) on 16 vCPUs (Intel Xeon), summing to 54 s.", "r²SCAN+SOC single point with band energies (44 atoms, 32 k-points, with a search for the band edges over many further k-points): 22 s on 16 vCPUs (Intel Xeon).", "Together these used 40 vCPU-minutes.", "Of these, the runs added for a study of the band edges with spin–orbit coupling (methods run: r²SCAN, r²SCAN+SOC) used 27 vCPU-minutes.", "A calculation may also rest on runs that weren't added for it."]}}